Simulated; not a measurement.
{"property": "charge levels of a point defect", "host": "silicon", "formula": "Si", "space_group": "Fd-3m", "defect": "S on a site of Si", "symbol": "S_Si", "method": "The defects' values and the gaps are calculated by DFT, and not measured. The main ones are the hybrid HSE06's, with r²SCAN's beside them where those were obtained. The program is the DFT code, a plane-wave PAW code, at 420 eV, with one mean-value k-point in each supercell. In every functional the cell is held at r²SCAN's lattice, and the host's sites and the distances between them are r²SCAN's. At each charge r²SCAN relaxed many starts in the small cell (sites, bonds made or broken, spins and random moves), and the best of those in the main cell. HSE06 then relaxed the best few at the charges that might be stable, with further starts where a carrier might settle on one atom. In the main cell the lowest states' energies add r²SCAN's change from that k-point to a 2×2×2 mesh. Charged cells have Kumagai and Oba's correction (Phys. Rev. B 89, 195205), by our own code, with the static permittivity. Band edges are the perfect crystal's in the same functional, a hybrid's from a coarse mesh plus r²SCAN's change to a fine one, and they aren't shifted to the measured gap. As a check of the size, r²SCAN's lowest structures were relaxed again in the large cell. There is no spin–orbit coupling, dispersion term or vibrational energy. Each run's spin is collinear and fixed. Open shells with no net spin were tried only on dangling bonds in a covalent crystal, or where some moments had turned over by themselves. Holes on separate anions were mostly tried only with parallel spins, so their net spin is undecided.", "known_error": "Against 60 measured levels of pairs, most of them in Si and none a deep one in an oxide, this method's HSE06 missed by 0.09 eV on average and by at most 0.42, so close levels or spins may be in the wrong order, and 14 of the 60 came out metastable or at or beyond a band's edge. Against 18 measured binding energies HSE06 missed by 0.21 eV on average and by at most 0.74, nearly always binding too strongly. Other functionals' values weren't checked against measurements. Levels in wide-gap oxides and nitrides are probably less sure, since they move with the share of exact exchange. The large cell moved about 95% of r²SCAN's levels and bindings by 0.09 eV or less, though it tends to move a layered host's further. Searching 61 defects again, with three times the random moves, found a lower state in HSE06 for 5 of them, by 0.2 to 0.5 eV, and at 7 of 183 stable charges.", "definitions": "Each charge has the lowest sites, shape and spin that were found for it, so a level may join states on unlike sites. Levels are thermodynamic. Stable charges, structures and unlabelled values are HSE06's. A level at or just beyond an edge is of a localised state, and may lie inside the real gap, above all where HSE06's is too narrow. Another functional's values are for the same charges, from its own valence band, and may lie outside its own gap. They're left out where no such state was obtained in it, or its lowest isn't counted. A state isn't counted if a carrier has over 30% of its weight spread on the far half of the atoms, so shallow, hydrogen-like levels are missing, and such a donor or acceptor shows as charged across the gap. Nor is one in which the host breaks down at an extreme charge, by joining its anions with more holes than the parts bring or by further atoms leaving their sites, though most that have a milder charge's shape do count, as do most pairs with v_O at +2. Such states weren't searched in full. A state's energy is its cell's less the perfect cell's, with its electrons exchanged at the valence band's top and no reservoir for its atoms. Its nearest atoms are in Å from its middle. An atom's moment is the spin in its share of the cell, which can be a neighbour's dangling bond's. A small v is a vacancy.", "notes_with_values_in_HSE06_unless_they_name_another_method": [], "band_gap_eV": {"HSE06": 1.14, "r2SCAN": 0.77}, "stable_charges_in_HSE06": [2, 1, 0], "charge_transition_levels": [{"transition": "(+2/+1)", "above_valence_band_eV": {"HSE06": 0.54, "r2SCAN": 0.22, "r2SCAN_in_the_large_cell": 0.22}, "below_conduction_band_in_HSE06_eV": 0.61}, {"transition": "(+1/0)", "above_valence_band_eV": {"HSE06": 0.91, "r2SCAN": 0.58, "r2SCAN_in_the_large_cell": 0.57}, "below_conduction_band_in_HSE06_eV": 0.24}], "states": [{"method": "HSE06, with r²SCAN's change to the finer mesh in its energy", "charge": 2, "stable_for_fermi_levels_eV": [0.0, 0.54], "net_spin_μB": 0, "structure": "One S lies on a 4-fold site of Si, with 4 Si at 2.42 to 2.43 Å.", "energy_eV": {"HSE06": -265.961}, "of_which_Kumagai_Oba_correction_eV": 0.418, "nearest_atoms": ["S 0.00 0.00 0.00", "Si -1.40 -1.40 1.40", "Si 1.40 -1.39 -1.40", "Si 1.40 1.40 1.39", "Si -1.40 1.40 -1.40"]}, {"method": "HSE06, with r²SCAN's change to the finer mesh in its energy", "charge": 1, "stable_for_fermi_levels_eV": [0.54, 0.91], "net_spin_μB": 1, "structure": "One S lies on a 4-fold site of Si, with 4 Si at 2.40 to 2.47 Å. Its largest moments, in μB, are 0.14 on Si, 0.13 on Si and 0.13 on Si.", "energy_eV": {"HSE06": -265.423}, "of_which_Kumagai_Oba_correction_eV": 0.111, "nearest_atoms": ["S 0.00 0.00 0.00", "Si -1.38 -1.38 1.38", "Si 1.41 -1.42 -1.41", "Si 1.41 1.42 1.43", "Si -1.43 1.42 -1.42"]}, {"method": "HSE06, with r²SCAN's change to the finer mesh in its energy", "charge": 0, "stable_for_fermi_levels_eV": [0.91, 1.14], "net_spin_μB": 0, "structure": "One S lies on a 4-fold site of Si, with 4 Si at 2.39 to 2.48 Å.", "energy_eV": {"HSE06": -264.517}, "of_which_Kumagai_Oba_correction_eV": 0, "nearest_atoms": ["S 0.00 0.00 0.00", "Si -1.38 -1.38 1.38", "Si 1.42 -1.45 -1.42", "Si 1.42 1.42 1.45", "Si -1.45 1.42 -1.42"]}, {"method": "HSE06, with r²SCAN's change to the finer mesh in its energy", "charge": -1, "stable_for_fermi_levels_eV": null, "net_spin_μB": 1, "structure": "One S lies 0.31 Å from a 4-fold site of Si, with 4 Si at 2.35 to 2.90 Å. Its largest moments, in μB, are 0.43 on Si and 0.10 on S.", "energy_eV": {"HSE06": -263.135}, "of_which_Kumagai_Oba_correction_eV": 0.072}, {"method": "HSE06, with r²SCAN's change to the finer mesh in its energy", "charge": -2, "stable_for_fermi_levels_eV": null, "net_spin_μB": 0, "structure": "One S lies 0.73 Å from a 4-fold site of Si, with 3 Si at 2.31 Å.", "energy_eV": {"HSE06": -261.582}, "of_which_Kumagai_Oba_correction_eV": 0.326}], "search": {"charges_tried": [-2, -1, 0, 1, 2, 3, 4], "r2SCAN_relaxations_in_the_small_cell": 313, "r2SCAN_relaxations_in_the_main_cell": 15, "HSE06_relaxations": 7}, "host_crystal": {"lattice": "relaxed in r²SCAN", "primitive_cell_Å": ["0.0000 2.7221 -2.7221", "-2.7221 -2.7221 0.0000", "0.0000 2.7221 2.7221"], "atoms_Å": ["Si -2.0415 0.6805 -2.0416", "Si -0.6805 2.0416 2.0416"], "static_permittivity_in_r2SCAN_xx_yy_zz": [11.7, 11.7, 11.7], "supercells": {"small": {"atoms": 64, "nearest_image_Å": 10.9}, "main": {"atoms": 216, "nearest_image_Å": 16.3, "matrix": [[-3, -6, -3], [-3, 0, 3], [-3, 0, -3]], "k_point": [0.23, -0.23, -0.25]}, "large": {"atoms": 512, "nearest_image_Å": 21.8}}}, "run_times": ["search of many r²SCAN relaxations, four at a time, in the small cell, 7 runs (64 atoms): 196 to 796 s each on 16 vCPUs (AMD EPYC).", "r²SCAN relaxation, in the main cell, 16 runs: 70 to 548 s each on 8 vCPUs (AMD EPYC).", "HSE06 band edges, in the primitive cell (2 atoms): 7 s on 32 vCPUs (AMD EPYC).", "r²SCAN band edges, in the primitive cell, 2 runs (2 atoms): 6 to 14 s each on 32 vCPUs (AMD EPYC).", "HSE06 relaxation, in the main cell, 8 runs: 7 to 19 s each on one H100.", "r²SCAN single point, in the main cell on 2×2×2 k-points, 12 runs: 83 to 358 s each on 16 vCPUs (AMD EPYC).", "r²SCAN single point, in the main cell, 6 runs: 51 to 152 s each on 8 vCPUs (AMD EPYC).", "r²SCAN relaxation, in the large cell: 113 s on 32 vCPUs (AMD EPYC).", "r²SCAN relaxation, in the large cell, 5 runs: 9 to 20 s each on one H100."]}